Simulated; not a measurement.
{"formula": "RbNdP4O12", "space_group": "C2/c", "property": "relaxed structure and formation energy", "method": {"name": "r²SCAN", "program": "our DFT code", "known_error": "On compounds of trivalent lanthanides with 4f in the core in our tests, it missed measured volumes by 1.5% and five formation enthalpies by 0.1 eV per atom on average. Its competing phases and elements may have used any of our builds. Put on one zero, their energies agreed within 0.13 meV per atom in nine of ten, but about one magnetic run in fifty ended in another state."}, "notes": ["The hull is built from a list of measured and predicted phases of these elements, in the same method. Most of those were relaxed by a learned potential and then loosely by DFT, which in a few left the potential's cell as it was.", "A label such as P1 counts that element's sites, in the structure's order.", "The formation energy is relative to bcc Rb, double hcp Nd, black P (measured enthalpies usually start from red P or else from white P, which lies higher) and O₂ molecules.", "Nd is calculated as trivalent, with its 4f electrons held in the core, so their moment and levels are left out. Its PAW file is pslibrary's, regenerated with an added f projector that was set by agreement with VASP.", "Holding 4f in the core leaves false steps in formation energy from one lanthanide to the next. In our tests against measurement, and relative to La₂O₃, the sesquioxides in plain r²SCAN are bound too weakly by 0.4 eV for each Pr, 0.25 for Nd and 0.1 for Sm, and too strongly by up to 0.1 for Tb to Er and 0.2 for Tm. Gd's and Lu's, with 4f in the valence, are 0.15 and 0.2 too weak on that scale. The steps are smaller in alloys. The energy above the hull mostly cancels these steps. A frozen 4f shell overstates the lanthanides' contraction. In our r²SCAN tests against measured cells, insulators' volumes were typically 2% too large with Pr or Nd and 1 to 2% too small with Dy to Tm, against 0.5% too large with Y, La or Lu.", "The gap in r²SCAN is usually too narrow, but the 4f levels that are left out, above all Pr's and Tb's, can really lie inside a wide gap, and make the real one narrower still."], "caution": "Some of these results are doubtful; see the notes after them.", "structure": {"cell": {"a": 7.905, "b": 12.802, "c": 10.685, "beta": 110.98}, "sites": [["Rb", "4e", 0, 0.1868, 0.25], ["Nd", "4e", 0, 0.8783, 0.25], ["P", "8f", 0.0388, 0.3339, 0.9922], ["P", "8f", 0.2167, 0.477, 0.441], ["O", "8f", 0.0624, 0.2528, 0.6064], ["O", "8f", 0.0674, 0.4316, 0.9098], ["O", "8f", 0.0977, 0.3753, 0.4376], ["O", "8f", 0.1488, 0.0089, 0.4208], ["O", "8f", 0.2066, 0.3037, 0.1049], ["O", "8f", 0.2234, 0.0318, 0.6749]], "relaxed_in": "r²SCAN", "before_relaxation": {"source": "a measured one from the Crystallography Open Database", "space_group": "C2/c", "cell": {"a": 7.845, "b": 12.691, "c": 10.585, "beta": 110.94}, "sites": [["Rb", "4e", 0, 0.1865, 0.25], ["Nd", "4e", 0, 0.8781, 0.25], ["P", "8f", 0.0391, 0.3337, 0.9925], ["P", "8f", 0.2164, 0.4773, 0.4411], ["O", "8f", 0.0632, 0.2527, 0.6077], ["O", "8f", 0.0704, 0.4302, 0.9108], ["O", "8f", 0.0992, 0.3766, 0.4384], ["O", "8f", 0.1511, 0.008, 0.4184], ["O", "8f", 0.207, 0.3054, 0.1059], ["O", "8f", 0.2224, 0.0317, 0.6741]]}}, "values": {"formation_energy_eV_per_atom": -2.656, "energy_above_hull_meV_per_atom": 0, "band_gap_eV": 6.24, "gap_is_direct": true, "least_direct_gap_eV": 6.24, "density_g_per_cm3": 3.59, "volume_Å3_per_atom": 14.02, "magnetic_order_without_4f_moments": "none", "dimensions_of_bonding": 3, "is_polar": false, "nearest_neighbours_Å": {"P–O": 1.48, "Nd–O": 2.44, "Rb–O": 2.89}, "neighbours": {"Rb": "10 O at 2.89 to 3.55 Å [4 more O at 3.76 to 3.78 Å]", "Nd": "8 O (4 at 2.44 and 4 at 2.47 Å) [NdO₈ triangular dodecahedron]", "P1 and P2": "4 O at 1.48 to 1.61 Å", "O1 and O5": "1 P at 1.49 Å, 1 Nd at 2.44 to 2.47 Å and 1 Rb at 3.02 to 3.33 Å", "O2": "2 P at 1.59 and 1.61 Å (134° apart)", "O3": "2 P at 1.60 and 1.61 Å (138° apart) and 1 Rb at 3.06 Å", "O4": "1 P at 1.49 Å, 1 Nd at 2.44 Å and 1 Rb at 2.89 Å", "O6": "1 P at 1.48 Å, 1 Nd at 2.47 Å and 1 Rb at 3.55 Å"}, "shortest_distances_of_other_pairs_Å": {"Rb–P": 3.44, "Rb–Nd": 3.95}, "lowest_mixture_of_other_formulas": [{"formula": "NdP3O9", "space_group": "C222_1", "share_of_atoms": 0.722, "formation_energy_eV_per_atom": -2.713, "structure_is_from": "the Materials Project"}, {"formula": "RbPO3", "space_group": "P2_1/c", "share_of_atoms": 0.278, "formation_energy_eV_per_atom": -2.446, "structure_is_from": "the Materials Project"}], "energy_above_that_mixture_meV_per_atom": -17}, "measured": ["Measured at an unlisted temperature: a = 7.845 Å, b = 12.691 Å, c = 10.585 Å and β = 110.94° (Koizumi and Nakano, Acta Crystallographica B 33, 2680, 1977; COD 2106364). The relaxed volume is 2.6% larger. In the measured cell, the relaxed fractional coordinates put every atom within 0.04 Å of its measured place.", "Measured: volume 13.67 Å³/atom (diffraction)."], "notes_on_the_results": {"notes": ["DFT reaches this structure both by itself and after a learned potential has taken the relaxation's first steps. No distortion of lower symmetry was looked for, except any that an order of spins or orbitals brings, so the crystal may be unstable against one.", "Through its 8 O, Nd shares corners with 8 P. Through its 4 O, each P shares corners with 2 Nd and 2 P (P–O–P 134 to 138°). That count leaves out Rb.", "Another structure of this formula, a measured one (COD 1524839) in space group P2_1/c, lies 5 meV per atom below the crystal, which counts as a tie, and has nearly the same volume.", "The relaxed crystal is itself among the listed phases, one from the Materials Project, and the Materials Project or the COD lists a sample in its space group.", "No moments survive from a start with parallel spins.", "The band gap is direct, at Γ."]}, "run_times": {"relaxation_and_ground_state": ["The learned potential PET-OMat, first guess at the structure, which DFT may not use (36 atoms): 14 s on 4 vCPUs (AMD EPYC).", "Our DFT code, r²SCAN single point, 3 runs (36 atoms): from 13 s (3×3×3 k-mesh, spin-polarised) to 16 s (96 k-points) on 16 vCPUs (AMD EPYC), summing to 42 s.", "Our DFT code, r²SCAN relaxation, 2 runs (36 atoms): 14 s (12 k-points, 7 steps) and 21 s (3×3×3 k-mesh, 8 steps) on 16 vCPUs (AMD EPYC).", "Our DFT code, r²SCAN single point with band energies, 2 runs (36 atoms, 3×3×3 k-mesh): 10 s (bands at 22 k-points) and 28 s (bands at 76 k-points) on 16 vCPUs (AMD EPYC).", "Together these used 32 vCPU-minutes."]}}